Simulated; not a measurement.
{"formula": "Ba2GeSe2S2", "space_group": "P2_1/m", "property": "lattice thermal conductivity", "of": {"temperature_K": 300}, "method": {"name": "harmonic phonons by finite displacements in r²SCAN+rVV10", "program": "Our DFT code for the forces and phonopy 4.13 for the interpolation, with our own scripts for the force constants and sums", "known_error": "In our tests of r²SCAN, 11 of 136 crystals with a measured structure had an imaginary mode, and in 7 crystals whose lowest mode was at 20i to 73i cm⁻¹, VASP's lay within 9 cm⁻¹ of it."}, "notes": ["Wavevectors q are in the reciprocal axes of the conventional cell.", "The remaining notes are on the crystal's structure and ground state.", "The gap in r²SCAN+rVV10 is typically 20 to 30% too narrow, by our tests."], "caution": "Some of these results are doubtful; see the notes after them.", "structure": {"cell": {"a": 6.668, "b": 7.05, "c": 9.115, "beta": 109.85}, "sites": [["Ba", "2e", 0.1761, 0.25, 0.4079], ["Ba", "2e", 0.2943, 0.25, 0.9603], ["Ge", "2e", 0.7007, 0.25, 0.7809], ["Se", "4f", 0.4759, 0.513, 0.7143], ["S", "2e", 0.8575, 0.25, 0.0404], ["S", "2e", 0.9224, 0.25, 0.6478]], "relaxed_in": "r²SCAN+rVV10", "starting_structure": "a calculated one from the Open Quantum Materials Database"}, "values": {"conductivity_W_per_m_K": null}, "ground_state": {"method": "r²SCAN+rVV10", "program": "our DFT code", "energy_above_hull_meV_per_atom": 36, "magnetic_order": "none"}, "notes_on_the_results": {"notes": ["No conductivity was calculated, since the Boltzmann equation needs every phonon to be real.", "There are imaginary modes at 2 of the 8 wavevectors that were calculated. The lowest calculated mode is 14i cm⁻¹ at q = (1/2, 0, 1/2). It has 48% of its kinetic energy on S, 29% on Se and 14% on Ge. S moves furthest. So the crystal would probably distort at 0 K, unless zero-point motion prevents it. Heat can make such a structure stable, which harmonic phonons can't show.", "The remaining notes are on the crystal's structure and ground state.", "The crystal lies 36 meV per atom above another structure of this formula, one from OQMD in space group P2_1/m too but with its atoms arranged differently."]}, "run_times": {"this_property": ["Our DFT code, r²SCAN+rVV10 single point, 110 runs: from 13 s (14 atoms, 96 k-points) to 73 s (28 atoms, 48 k-points) on 16 vCPUs (Intel Xeon), summing to 86 min.", "Our DFT code, r²SCAN DFPT permittivity and Born charges with their ground state (14 atoms, 40 k-points, 90-point k-mesh for the density and further k-points of its own for the field's response): 2.4 min on 16 vCPUs (Intel Xeon).", "phonopy, phonon spectrum and thermal properties from given force constants (14 atoms): 4 s on 4 vCPUs (AMD EPYC).", "phonopy, phonon density of states from given force constants (14 atoms): 2 s on 4 vCPUs (AMD EPYC).", "Together these used 24 vCPU-hours."]}}